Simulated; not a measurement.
{"formula": "C6H12CoN8O8", "space_group": "P-1", "property": "refractive index and optical absorption", "method": {"name": "r²SCAN+rVV10 by independent particles, moved to HSE06's gap, without excitons, local fields, phonons or spin–orbit coupling", "program": "dft", "known_error": "We have no test on magnets, and in our tests on 54 other crystals with direct gaps over 1.2 eV, it missed the refractive index measured below the gap by 3% on average."}, "notes": ["The onsets share the error of HSE06's gap. In our tests on 44 magnetic insulators of 3d metals, HSE06 missed the measured gap, mostly an edge of absorption, by 0.7 eV on average, and was usually too wide.", "The remaining notes are on the crystal's structure and ground state.", "Without a U, the gap in r²SCAN+rVV10 of a compound with moments on an open d shell can be several times too narrow.", "r²SCAN+rVV10 can choose the wrong magnetic order, or give one to a crystal that really has none."], "caution": "Some of these results are doubtful; see the notes after them.", "values": {"refractive_index_at_long_wavelengths": 1.68, "electronic_permittivity": 2.81, "refractive_index_at_589_nm": 1.71, "refractive_index_at_589_nm_by_polarisation": {"at 27° from a": 1.45, "at 13° from b": 1.7, "at 43° from c": 1.94}, "birefringence_at_long_wavelengths": 0.45, "birefringence_at_589_nm": 0.491, "abbe_number": 28, "onset_of_direct_absorption_at_1_per_μm_eV": 4.26, "onset_above_band_gap_eV": 0.46, "onset_of_direct_absorption_at_10_per_μm_eV": 4.34, "direct_absorption_at_589_nm_per_μm": 0, "efficiency_of_an_ideal_solar_cell_0.5_μm_thick_by_direct_absorption_percent": 0.0}, "structure": {"cell": {"a": 6.598, "b": 7.004, "c": 8.261, "alpha": 108.37, "beta": 89.71, "gamma": 106.28}, "sites": [["Co", "1a", 0, 0, 0], ["C", "2i", 0.128, 0.6764, 0.11], ["C", "2i", 0.1291, 0.4805, 0.1137], ["C", "2i", 0.13, 0.1963, 0.403], ["O", "2i", 0.3028, 0.5833, 0.5344], ["O", "2i", 0.3206, 0.0825, 0.997], ["O", "2i", 0.3865, 0.5402, 0.7735], ["O", "2i", 0.4424, 0.0219, 0.6878], ["N", "2i", 0.0008, 0.3041, 0.0039], ["N", "2i", 0.0475, 0.1176, 0.2641], ["N", "2i", 0.2146, 0.2602, 0.561], ["N", "2i", 0.3045, 0.4704, 0.6246], ["H", "2i", 0.234, 0.8184, 0.1985], ["H", "2i", 0.2339, 0.4662, 0.2067], ["H", "2i", 0.3585, 0.0873, 0.6378], ["H", "2i", 0.3775, 0.0628, 0.8826], ["H", "2i", 0.3882, 0.8707, 0.6288], ["H", "2i", 0.4216, 0.1989, 0.082]], "relaxed_in": "r²SCAN+rVV10", "starting_structure": "a measured one from the Crystallography Open Database"}, "ground_state": {"method": "r²SCAN+rVV10", "program": "dft", "energy_above_hull_meV_per_atom": 386, "magnetic_order": "antiferromagnetic"}, "notes_on_the_results": {"notes": ["Every transition is moved up by 2.20 eV, which makes the least direct gap 3.81 eV, as in HSE06. That is also its band gap, to within 0.02 eV.", "The transition across r²SCAN+rVV10's least direct gap is forbidden or nearly so: its Kane energy 2|p|²/m is under 0.01 eV. The first transition at that point whose mean Kane energy is 1 eV or more lies 2.52 eV higher.", "Direct absorption that is under 1 per μm, but can still matter in a thick piece, begins at the least direct gap of 3.81 eV.", "Some polarisation reaches 1 per μm at 4.17 eV, and at 4.53 eV all of them do, a spread of 0.36 eV. The first polarisation lies at 12° from a and the last at 28° from a, 35° apart. In between, the strongest absorption falls back to 0.95 per μm, at 4.24 eV.", "Up to 11 eV, the mean ε₂, smoothed, has 7 peaks, of which the lowest in energy and the most prominent are 1.8 at 4.5 eV, 3.5 at 6.4 eV, 3.6 at 7.6 eV and 2.5 at 9.7 eV.", "The shift exceeds the gap that it corrects, so the strength of the absorption near the edge is uncertain. Where that absorption is strong, the index is uncertain too, even at long wavelengths. In a magnet one shift for all transitions is crude, and those within an ion's own shell, which colour many such crystals, are missing. Local fields would lower the index and the absorption most for light polarised perpendicular to its chains.", "The remaining notes are on the crystal's structure and ground state.", "Its volume ends 6% smaller than in the measured structure from which it began. The calculation leaves out thermal and zero-point expansion."]}, "run_times": {"this_property": ["HSE06 single point with band energies (70 atoms, 12 k-points, bands at 6 k-points, spin-polarised): 1.7 min on 32 vCPUs (AMD EPYC).", "r²SCAN+rVV10 single point with independent-particle optics, 2 runs (70 atoms, 72 k-points, spin-polarised): 4.8 min (1 k-point for the optics, 101 empty bands) and 81 min (178 empty bands) on 16 vCPUs (AMD EPYC).", "Together these used 24 vCPU-hours."]}}